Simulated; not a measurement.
{"formula": "V3Ga", "space_group": "Cmcm", "property": "orbital make-up of the electronic states", "method": {"name": "r²SCAN, with Löwdin's projections of the states", "program": "our DFT code", "known_error": "In our tests on 61 crystals, our DFT code and VASP agreed within 0.05 eV on a centre and 1 point on a share nine times in ten, but another choice of orbitals often changes a share by 10 to 60% of itself, and typically moves a centre by 0.1 eV, or by 0.3 for an early metal's d and 0.7 for a metal's p."}, "notes": ["Our DFT code projects the states on free atoms' orbitals, made orthogonal by Löwdin's method, and our own script averages over energy, so counts and shares are approximate.", "A shell's centre is the mean energy of the middle 80% of its filled states, over all its element's atoms, and its marks are the means around their 10% and 90% points. Its count includes its share of the bonds, so a formally empty shell has one too.", "Energies are from the Fermi level, and states are counted down to −17 eV. A shell may have gaps between its marks, so its centre is a mean and needn't be a level. Weight in a distant band can pull a mark far out, and the centre too.", "Densities of states are of both spins, and are converged to about 5%, except beside narrow peaks and in dips. Those at the Fermi level are averaged over about 0.1 eV, so beside a steep edge they take in its tail.", "The rest of the states lies in shells that aren't named, such as most elements' outer s, or in no orbital, as between the atoms. Most metals' empty p shells aren't projected on, so their neighbours' counts and shares take in part of that weight.", "The remaining notes are on the crystal's structure and ground state.", "r²SCAN can give a metal moments that are too large, or that the real one lacks, and can choose the wrong order."], "caution": "The crystal's structure or ground state is in some doubt; see the notes after the results.", "values": {"filled_shells": {"V 3d": {"electrons_per_atom": 3.9, "centre_eV": -1.49, "lower_mark_eV": -3.4, "upper_mark_eV": -0.4}, "Ga 4s": {"electrons_per_atom": 1.2, "centre_eV": -7.18, "lower_mark_eV": -8.7, "upper_mark_eV": -4.0}, "Ga 4p": {"electrons_per_atom": 2.7, "centre_eV": -2.82, "lower_mark_eV": -5.2, "upper_mark_eV": -0.8}}, "states_at_the_fermi_level_per_eV_per_atom": 0.49, "mean_states_per_eV_per_atom_in_ranges_from_the_fermi_level": {"−1.5 to 0 eV": 1.29, "−0.3 to 0 eV": 0.73, "0 to 0.3 eV": 0.48, "0 to 1.5 eV": 0.85}, "shares_at_the_fermi_level_percent": {"V 3d": 90, "Ga 4p": 4, "the rest": 5}, "states_at_the_fermi_level_per_eV_per_atom_of_its_element": {"V 3d": 0.59, "Ga 4s": 0.008, "Ga 4p": 0.088}}, "structure": {"cell": {"a": 5.756, "b": 8.804, "c": 4.288}, "sites": [["V", "4c", 0, 0.1321, 0.25], ["V", "8g", 0.2479, 0.3929, 0.25], ["Ga", "4c", 0, 0.6533, 0.25]], "relaxed_in": "r²SCAN", "starting_structure": "a calculated one from the Open Quantum Materials Database"}, "ground_state": {"method": "r²SCAN", "program": "our DFT code", "energy_above_hull_meV_per_atom": 29, "magnetic_order": "antiferromagnetic"}, "notes_on_the_results": {"notes": ["Within 1.5 eV of the Fermi level the density of states, per eV and atom and averaged over about 0.1 eV, is highest (1.88) at −0.85 eV. It stays above half of that from −1.43 to −0.23 eV. Within 1.5 eV of the Fermi level it is lowest (0.47) at +0.25 eV.", "The remaining notes are on the crystal's structure and ground state.", "The crystal lies 29 meV per atom above another structure of this formula, one from our own calculations in space group Fm-3m."]}, "run_times": {"this_property": ["Our DFT code, r²SCAN single point with density of states (8 atoms, 8×8×8 k-mesh, 2,940-point k-mesh for the density of states, spin-polarised): 98 s on 16 vCPUs (AMD EPYC)."]}}